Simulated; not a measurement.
{"formula": "Ta4AlC3", "space_group": "P6_3/mmc", "property": "the elastic constants, and the bulk, shear and Young's moduli", "method": {"name": "small strains, starting from the crystal as relaxed in revTPSS", "program": "VASP 6.6.1", "run_in": "revTPSS", "as_run": ["VASP strained the relaxed crystal, in revTPSS."], "in_general": "The cell is strained slightly along each independent direction, its atoms are relaxed, and the elastic constants are read from the stresses, in the ground state's own method and magnetic order. The moduli are Hill's means for a dense polycrystal at 0 K. They say how a perfect crystal gives at first, and nothing of when it yields or breaks. Our DFT code, VASP or ABINIT gives the forces and stresses, and our own scripts fit the constants to them. Outside our DFT code they also relax the atoms, and they correct VASP's stress for its cutoff.", "caveats": ["Two forms have this group. This is α, of the Ti₄AlN₃ type, and β is calculated apart."]}, "notes": ["VASP strained the relaxed crystal, in revTPSS."], "caution": "Some of these results are doubtful; see the notes after them.", "structure": {"cell": {"a": 3.112, "c": 24.129}, "sites": [["Ta", "4e", 0, 0, 0.1574], ["Ta", "4f", "1/3", "2/3", 0.0551], ["Al", "2c", "1/3", "2/3", 0.25], ["C", "2a", 0, 0, 0], ["C", "4f", "1/3", "2/3", 0.608]], "relaxed_in": "revTPSS", "starting_structure": "a measured one from the Crystallography Open Database"}, "values": {"bulk_modulus_in_GPa": 249, "shear_modulus_in_GPa": 161, "Young's_modulus_in_GPa": 398}, "notes_on_the_results": {"notes": ["Elastic constants in GPa (atoms relaxed under strains of about 2%, x along a and y in the plane of a and b): C₁₁ = 465, C₁₂ = 156, C₁₃ = 154, C₃₃ = 393, C₄₄ = 187.", "A polycrystal, by Hill's mean: bulk modulus 249 GPa, shear modulus 161 GPa, Young's modulus 398 GPa, Poisson's ratio 0.23.", "A strain moves atoms by up to 0.07 Å, so a constant may depend on the strain's size."]}, "run_times": {"this_calculation": ["The learned potential PET-OMat, finite-difference Hessian to precondition DFT's relaxation, 5 runs (16 atoms): 10 to 15 s each on 4 vCPUs, summing to 66 s.", "VASP, revTPSS relaxation in a fixed cell for the elastic constants, 3 runs (16 atoms, 972 k-points): from 11 min (3 steps) to 15 min (4 steps) on 16 vCPUs, summing to 41 min.", "VASP, revTPSS relaxation in a fixed cell for the elastic constants, 2 runs (16 atoms, 972 k-points): 56 min (3 steps) and 84 min (4 steps) on 32 vCPUs.", "VASP, revTPSS single point for the elastic constants (16 atoms, 972 k-points): 6.7 min on 16 vCPUs (Intel Xeon).", "Together these used 87 vCPU-hours."]}}